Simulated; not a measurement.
{"formula": "Sr3Fe3N5", "space_group": "P-1", "property": "electronic permittivity and Born charges", "method": {"name": "HSE06 perturbation theory, with the ions held, on the structure from r²SCAN, in its magnetic order", "program": "dft", "known_error": "In our tests of HSE06 on 15 magnetic insulators, beside four in which it gave no value or didn't finish, the electronic permittivity was typically 6% from the measured one, and no crystal's mean error was much over 10%, except in two compounds of Eu, whose values were 20 and 51% too high."}, "notes": ["The indices and the reflectance, at normal incidence, hold well below the gap and above the vibrations, and the polarisability is by Clausius and Mossotti's relation. A single permittivity is a mean over directions, and the single index and the reflectance follow from the mean electronic permittivity. The principal indices are listed lowest first, and the birefringence is their spread.", "Tensors have x along a and y in the plane of a and b, and a Born tensor is that of the atom at its site's listed position, with a row for each direction of the field. An element's sites are numbered in the structure's order.", "The structure's stability wasn't tested in HSE06.", "The remaining notes are on the crystal's structure and ground state.", "r²SCAN can choose the wrong magnetic order, or give one to a crystal that really has none."], "caution": "Some of these results are doubtful; see the notes after them.", "values": {"electronic_permittivity": 7.12, "refractive_index": 2.67, "principal_refractive_indices": [2.571, 2.661, 2.767], "birefringence": 0.195, "reflectance_below_the_gap": 0.207, "electronic_polarisability_Å3_per_formula_unit": 26.1, "electronic_permittivity_tensor": [[7.03, 0.1, 0.11], [0.1, 7.05, -0.49], [0.11, -0.49, 7.26]], "born_charges_e": [{"site": "Sr1", "mean": 2.62, "tensor": [[2.81, 0.22, -0.1], [0.09, 2.23, 0.49], [0.12, 0.34, 2.82]]}, {"site": "Sr2", "mean": 2.44, "tensor": [[2.57, -0.04, 0.19], [-0.02, 2.42, -0.22], [0.18, -0.23, 2.34]]}, {"site": "Sr3", "mean": 2.49, "tensor": [[1.93, 0.02, -0.03], [0.17, 3.0, 0.18], [-0.09, 0.46, 2.55]]}, {"site": "Fe1", "mean": 1.98, "tensor": [[2.15, -0.09, -0.08], [-0.26, 1.67, -0.19], [0.57, -0.33, 2.13]]}, {"site": "Fe2", "mean": 2.38, "tensor": [[2.66, 0, 0.01], [-0.09, 2.17, -0.72], [-0.41, -0.42, 2.32]]}, {"site": "Fe3", "mean": 2.06, "tensor": [[1.3, 0.18, -0.42], [0.18, 2.73, 0.12], [-0.45, -0.07, 2.16]]}, {"site": "N1", "mean": -2.92, "tensor": [[-3.81, -0.95, 1.02], [-0.69, -2.2, 0.94], [0.6, 1.1, -2.74]]}, {"site": "N2", "mean": -2.8, "tensor": [[-2.8, 0.06, -0.54], [0, -3.24, -0.18], [-0.63, 0.05, -2.36]]}, {"site": "N3", "mean": -2.76, "tensor": [[-2.4, 0.65, -0.25], [0.51, -2.97, -0.45], [-0.34, -0.73, -2.92]]}, {"site": "N4", "mean": -2.77, "tensor": [[-2.18, -0.27, 0.23], [-0.29, -3.09, 1.18], [0.26, 1.13, -3.04]]}, {"site": "N5", "mean": -2.73, "tensor": [[-2.22, 0.23, -0.03], [0.4, -2.72, -1.15], [0.2, -1.3, -3.24]]}]}, "structure": {"cell": {"a": 5.724, "b": 7.235, "c": 8.735, "alpha": 108.83, "beta": 104.74, "gamma": 94.99}, "sites": [["Sr", "2i", 0.1593, 0.179, 0.2074], ["Sr", "2i", 0.1667, 0.3665, 0.8774], ["Sr", "2i", 0.3041, 0.9153, 0.6092], ["Fe", "2i", 0.1887, 0.4586, 0.575], ["Fe", "2i", 0.4077, 0.6237, 0.2972], ["Fe", "2i", 0.411, 0.8269, 0.9779], ["N", "2i", 0.1273, 0.5598, 0.3819], ["N", "2i", 0.2584, 0.0301, 0.9119], ["N", "2i", 0.3042, 0.2124, 0.521], ["N", "2i", 0.2997, 0.7251, 0.1246], ["N", "2i", 0.4342, 0.6136, 0.7778]], "relaxed_in": "r²SCAN", "starting_structure": "a calculated one from the Materials Project"}, "ground_state": {"method": "r²SCAN", "program": "dft", "energy_above_hull_meV_per_atom": 0, "magnetic_order": "antiferromagnetic"}, "notes_on_the_results": {"notes": ["Where the gap without exact exchange is narrow or closed, as it is here, HSE06's electronic permittivity can be far off.", "The remaining notes are on the crystal's structure and ground state.", "Without a U, the gap in r²SCAN of a compound with moments on an open d shell can be several times too narrow."]}, "run_times": {"this_property": ["HSE06 single point (22 atoms, 36 k-points, spin-polarised): 70 s on 16 vCPUs (AMD EPYC).", "HSE06 DFPT permittivity and Born charges with their ground state (22 atoms, 36 k-points, further k-points of its own for the field's response, spin-polarised): 34 min on 32 vCPUs (Intel Xeon).", "Together these used 18 vCPU-hours."]}}